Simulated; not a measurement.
{"formula": "C4H6FeO6", "space_group": "P2_12_12_1", "property": "altermagnetism and spin splitting", "method": {"name": "r²SCAN+U+rVV10 (U = 2.5 eV on Fe)", "program": "dft", "known_error": "Its classing of a given order agreed with a second analysis for all 137 antiferromagnets in our tests, and r²SCAN overstated the largest splitting by 40% in the one metal that we set against photoemission (Yang et al., arXiv:2405.12575)."}, "notes": ["These values belong to the calculated collinear order, which may well not be the real one, and another order would have others.", "In the calculated order, spins are opposed in all of the Fe–Fe pairs at 5.16 Å and in none at 5.32 Å. The real crystal's pattern can be another.", "The splittings leave out spin–orbit coupling, and are between each band and the same band of the other spin at its k-point. A mean splitting is over a mesh of 251 k-points that is skewed to keep off the planes where symmetry allows no splitting. Bands are paired in order of energy, which understates a splitting where they cross.", "The remaining notes are on the crystal's structure and ground state.", "In our tests on oxides, the gap in r²SCAN with a U missed measured ones by 0.5 eV on average, and was about as often too wide as too narrow.", "r²SCAN+U+rVV10 can choose the wrong magnetic order, or give one to a crystal that really has none."], "caution": "Some of these results are doubtful; see the notes after them.", "values": {"is_altermagnet": true, "largest_spin_moment_within_a_sphere_μB": 3.45, "wave_type": "d", "mean_splitting_in_the_top_1_eV_of_filled_states_eV": 0.0, "mean_splitting_in_the_bottom_1_eV_of_empty_states_eV": 0.004, "largest_splitting_in_those_filled_states_eV": 0.001, "is_clearly_below_other_sorts_of_order": false, "best_other_order_less_best_altermagnet_meV_per_magnetic_atom": 0.1}, "structure": {"cell": {"a": 7.857, "b": 8.96, "c": 8.769}, "sites": [["Fe", "4a", 0.0988, 0.0741, 0.3878], ["H", "4a", -0.0044, 0.3394, 0.5328], ["H", "4a", 0.0304, 0.36, 0.3578], ["H", "4a", 0.0965, 0.213, 0.769], ["H", "4a", 0.1309, 0.2425, 0.9653], ["H", "4a", 0.1486, 0.4967, 0.7351], ["H", "4a", 0.2325, 0.5855, 0.9572], ["C", "4a", 0.0895, 0.4446, 0.8351], ["C", "4a", 0.1017, 0.9446, 0.693], ["C", "4a", 0.1525, 0.7228, 0.3189], ["C", "4a", 0.1585, 0.2865, 0.8515], ["O", "4a", 0.077, 0.3147, 0.451], ["O", "4a", 0.0783, 0.8466, 0.3265], ["O", "4a", 0.0783, 0.604, 0.279], ["O", "4a", 0.1241, 0.5313, 0.9666], ["O", "4a", 0.1507, 0.885, 0.8172], ["O", "4a", 0.1996, 0.0044, 0.5988]], "relaxed_in": "r²SCAN+U+rVV10 (U = 2.5 eV on Fe)", "starting_structure": "a measured one from the Crystallography Open Database"}, "ground_state": {"method": "r²SCAN+U+rVV10", "program": "dft", "energy_above_hull_meV_per_atom": 116, "magnetic_order": "antiferromagnetic", "kind_of_order_is_decided_in_this_method": false}, "notes_on_the_results": {"notes": ["It is an altermagnet, of d-wave type. No translation or inversion takes one spin's atoms to the other's, but a twofold screw rotation does. So the two spins' bands are split, with a sign that changes across two surfaces through Γ. Of the orders that were searched, the best that isn't an altermagnet lies within 0.5 meV per Fe of it, which is too close to rank. That compares the best order of each sort on the structure and k-points of the search's rougher runs, and so leaves out what each gains by relaxing. An order that alternates from cell to cell is no altermagnet. For each of the 7 distinct ways to double the cell, the one that is most like this order was also run, with no atom moved from this order's own relaxed structure. The lowest of those, which alternates across the (010) planes, lies 0.5 meV per Fe higher. The energy that is given for the best other order counts the lowest of the doubled cells too.", "The remaining notes are on the crystal's structure and ground state.", "The magnetic order is undecided, since the lowest states are too close to rank with confidence.", "The gap depends on the order: in r²SCAN+U+rVV10 and on the same k-points, another state, with a net moment of 4.0 μB per formula unit, has a gap that is 0.10 eV narrower."]}, "run_times": {"this_property": ["r²SCAN+U+rVV10 single point with band energies (68 atoms, 72 k-points, bands at 125 k-points, spin-polarised): 4.2 min on 16 vCPUs (AMD EPYC).", "r²SCAN+U+rVV10 single point, 8 runs (spin-polarised): from 46 s (68 atoms, 32 k-points) to 2.7 min (136 atoms, 16 k-points) on 16 vCPUs (AMD EPYC), summing to 17 min.", "Together these used 5.5 vCPU-hours."]}}